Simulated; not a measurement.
{"defect": "Al in place of In", "passivant": "F", "place": "6.7 Å into the amorphous In₂O₃ from interface 1, amorphous In₂O₃ under amorphous HfO₂", "stack": "amorphous HfO₂ on amorphous In₂O₃", "series": ["F beside Al on the In site of amorphous In₂O₃ in a stack of amorphous HfO₂ on amorphous In₂O₃, by its depth at interface 1, amorphous In₂O₃ under amorphous HfO₂"], "model": "The clean cell has 250 atoms and is 11.0 × 11.0 Å in the plane. It repeats 14 Å of amorphous In₂O₃ and 12 Å of amorphous HfO₂, with no vacuum. The periodic stack has 14 Å of amorphous In₂O₃ and 12 Å of amorphous HfO₂, with two abrupt interfaces and no hydrogen. Both glasses were melted and quenched together, with walls to keep their cations from mixing, on the learned potential NEP89, and then annealed on the learned potential PET-MAD, while a restraint kept the layers from polarising along the normal. This one was chosen from 8 that r²SCAN relaxed, by their energies, gaps, built-in fields and odd coordinations. r²SCAN aged it by keeping whichever of 420 local disturbances lowered it without ordering the glass further, and relaxed its atoms and its period at a fixed area. It is one model of many possible local structures.", "method": "Plane-wave PAW DFT in our DFT code, with waves that fade out about a cutoff of 510 eV and end at 561, the one k-point (¼, ¼, ¼) and 0.01 eV of Gaussian smearing. The meta-GGA r²SCAN and the screened hybrid HSE06 each relaxed all the atoms, at a fixed lattice. The learned potential PET-MAD, which knows no charge, relaxed 46 starts of the bare defect and 84 with the passivant, and proposed their forms. Rough neutral single points, and then the relaxed states' orbitals, suggested which charges could be stable with the Fermi level between about -0.2 and 2.3 eV on HSE06's scale below. No charge past ±4 was tried, nor past ±2 in a cell that differs from the clean one only by an O atom or an added H. r²SCAN relaxed the likeliest forms, and any that were built by rule, with the charge 0 or −1 when bare and +1, 0 or −1 with the passivant. In each charge that the bare defect or the passivated one held, it also relaxed any new form among the lowest two that another learned potential found from those forms and 32 or more distortions. For the bare and the passivated defect that search had two rounds, whose starts and forms are counted together, repeats included. The second had more and other distortions, and handed up to twice as many forms to r²SCAN. HSE06 relaxed the lowest of them, and further starts. Each charge's lowest state was then solved again with a free spin and a search for lower electronic states. A charge counts only if it stays at the defect, and its periodic images are removed by this study's own solution of Komsa and Pasquarello's model for layered dielectrics. The single points are only of the charges that HSE06 holds. So small a cell can't show a shallow level. A layer's band edges are calculated apart, in the same functional on a k-mesh, and lined up by the potential at its inner atoms. They are the bulk material's, and lack a thin layer's confinement, though a monolayer's are those of the lone sheet. A crystal's have r²SCAN's shift from spin–orbit coupling, which nothing else has, and a glass's lie in the tails of its bands. No energy has vibrations or temperature.", "known_errors": "Against 10 measured activation energies of H₂'s reaction with dangling bonds and of the H's loss, with zero-point terms, HSE06 was 0.35 eV off on average (16% of their size). That missed our marks, but beat predicting no change between like cases. The others' mean misses were: HISS 0.36 eV (17%), r²SCAN 0.39 eV (18%). At the Si and Ge of a channel, its barriers counted from H₂ in the gas were on average 0.33 eV too low (21%), and its energies to free an H atom 0.48 eV too high (18%). Some of the measured barriers count from H₂ dissolved in the oxide, which could move that first error by 0.1 eV (6%) either way. Those are all in Si, SiGe, SiC or SiO₂, and no other material's, passivant's or step's energy was checked. r²SCAN's anharmonic X–H stretches were on average 2.6% from 12 measured ones, some of them on free surfaces. That failed our check, as it did no better between like cases than predicting no change. Against 10 measured levels of dangling bonds at Si and SiC under SiO₂, HSE06 was 0.58 eV off on average (28% of the gap). That failed our check, as it did no better between like cases than predicting no change. On Si its +1/0 levels were on average 0.31 eV too low (28%), and its 0/−1 levels 0.13 eV too high (12%). On SiC those of a C adatom over a second-layer C, which may not be the measured centre, were 2.01 eV too high (62%). Against 46 measured levels of main-group defects in bulk crystals, placed in the middle of such stacks' channels, HSE06 gave a value for 43, and was 0.13 eV off on average (7% of the gap). That missed our marks, but beat predicting no change between like cases. Against 24 measured levels of transition metals placed likewise, HSE06 was 0.18 eV off on average (13% of the gap). That passed our check. Against 9 measured levels in insulators, which are less surely assigned, HSE06 gave a value for 7, and was 0.54 eV off on average (8% of the insulator's calculated gap), mostly too low. That missed our marks, but beat predicting no change between like cases. Against 36 measured valence offsets at insulators, HSE06 was 0.73 eV off on average (36% of their size), mostly too low. That missed our marks, but beat predicting no change between like cases. HSE06's isotropic hyperfine couplings were a median of 22% from 9 measured ones. That missed our marks, but beat predicting no change between like cases. A 4×4 k-mesh moved r²SCAN's formation energies of seven defects by up to 0.03 eV (about 1%) in a stack on Si that is 12 Å wide, and a Si vacancy's by 0.18 eV (about 5%) in one of 11 Å. The search for forms had one round unless the method says two, and it can miss a lower one, above all in a glass. After one round, a harder search put some charge over 0.1 eV lower in r²SCAN in 18 of 70 random defects, by 0.55 eV on average (19% of those formation energies) and up to 1.3. After two, a third round did so in 8 of 50 others, by 0.47 eV on average (23% of those formation energies) and up to 1.0. A state with fewer than two unpaired electrons had our DFT code's light search for lower electronic states, and its standard one lowered none of 180 such states. In 139 defects, VASP's r²SCAN levels on the same structures differed by 0.02 eV on average (0.8% of the first layer's HSE06 gap). In 73 cases drawn at random, a wider search from another seed found a passivated form over 0.1 eV lower in r²SCAN for 21, by up to 3.44 eV (74% of its binding energy). In 69 cases, VASP's r²SCAN binding energy on the same structures differed by 0.03 eV on average (0.5%).", "notes": ["No binding energy is given at the valence edge in HSE06, HISS and r²SCAN. There the passivated cell alone has put two holes into a further bond between the stack's own O atoms, as the oxides of Hf and In can by themselves, so that gain would pass for the passivant's doing. The two cells' effects on the gap may differ for the same reason.", "The lone interstitial: In HSE06's charge −1 it brings the new bonds In3–F251, In5–F251, In12–F251, In28–O125 and In51–O61. Charge +1 is lower in part of the gap, with holes in a new bond between two of the stack's anions beside the F. At the valence edge only the ion is used, since such a glass can trap holes in that way by itself.", "Bare: None of the other charges that were tried gave HSE06 a deep level in that range. This cell can't show a shallow level.", "With the passivant: In HSE06 these atoms have left their sites in the clean stack, by up to 1.6 Å: in charge +2, +1, 0 and −1, O79. The energies and levels of such a charge include that rearrangement.", "With the passivant: In charge +1 the atoms ended in different forms in HSE06 and r²SCAN, so part of their difference is one of structure.", "With the passivant: In HSE06's charge +2 and +1 the stack's own anions have bonded to each other (O57–O64), which takes two holes. A level that makes such a bond may be the stack's own, and the search reaches it beside only some defects.", "With the passivant: A level within about 1 eV of an edge of amorphous In₂O₃ may be that of a carrier which the glass traps by itself, beside the defect.", "With the passivant: At a level outside the gap of amorphous In₂O₃, one of the two charges would in time give its carrier to those bands. It stays at the defect here, since this thin cell's gap is wider or its own atoms hold it.", "The interstitial F that some binding energies count from isn't at the named place in every charge. In HSE06 its charge −1 lies 3.2 Å into the amorphous In₂O₃."], "conventions": "Edges, levels and orbitals count from each functional's own valence edge of amorphous In₂O₃, where that layer comes nearest to the bare defect, though a lone interstitial inside that layer counts from the edge at its own place. A built-in field makes that edge vary with depth, which moves any energy that changes the charge. A binding energy is what it takes to remove the passivant, and a reaction energy is negative where passivation gives energy off. An energy at an edge or at mid-gap has the Fermi level there in amorphous In₂O₃, and each defect in its lowest held charge. Atoms keep their numbers in the clean stack, added ones follow those, and z runs across the layers. Each near atom is at its periodic image nearest the defect, so a bond may cross the cell's edge. An IAO charge is an atom's charge in our DFT code's intrinsic atomic orbitals.", "band_edges_eV": {"HSE06": {"amorphous In₂O₃": {"valence": 0.0, "conduction": 2.04}, "amorphous HfO₂": {"valence": -0.19, "conduction": 5.36}}, "HISS": {"amorphous In₂O₃": {"valence": 0.0, "conduction": 2.96}, "amorphous HfO₂": {"valence": -0.22, "conduction": 6.14}}, "TASK": {"amorphous In₂O₃": {"valence": 0.0, "conduction": 2.02}, "amorphous HfO₂": {"valence": -0.19, "conduction": 5.13}}, "r²SCAN": {"amorphous In₂O₃": {"valence": 0.0, "conduction": 1.12}, "amorphous HfO₂": {"valence": -0.18, "conduction": 4.27}}}, "binding_energy_eV": {"against a free F atom": {"with both in charge 0": {"HSE06": 2.28, "HISS": 2.3, "r²SCAN": 2.79}, "at mid-gap": {"r²SCAN": 3.35}, "at the conduction edge": {"HSE06": 3.06, "HISS": 3.58, "r²SCAN": 3.29}}}, "reaction_energy_at_mid-gap_eV": {"exchanging atoms with F₂ molecules": {"r²SCAN": -2.49}, "from HF, giving off 1/2 H₂": {"r²SCAN": 0.33}}, "effect on the gap of amorphous In₂O₃": {"bare, it is neutral across the gap; with the passivant, it has a deep level in the gap": ["HSE06", "HISS", "TASK", "r²SCAN"]}, "charge_transition_levels_eV": {"bare": "No deep level was found.", "passivated": {"+2/+1": {"HSE06": 1.27, "HISS": 1.66, "TASK": 0.63}, "+1/−1": {"HSE06": 1.72, "HISS": 2.22, "TASK": 0.79, "r²SCAN": 0.87}}}, "agreement_of_the_functionals": "r²SCAN never ran the charge that HSE06 has lowest at mid-gap, so their values there can't be compared.", "bare_at_mid-gap_in_HSE06": [{"charge": "0", "net_spin_moment_mu_B": 0, "atoms": [{"atom": "Al251", "bonds_angstrom": {"O66": 1.831, "O86": 1.834, "O85": 1.844, "O69": 1.973, "O70": 2.057}, "iao_charge": 1.24}, {"atom": "In13", "bonds_angstrom": {"O60": 2.057, "O84": 2.066, "O185": 2.071, "O56": 2.095, "O174": 2.209}, "iao_charge": 1.18, "iao_charge_in_the_clean_stack": 1.19}, {"atom": "O90", "bonds_angstrom": {"In38": 2.1, "In1": 2.122, "Hf146": 2.241}, "bond_angles_degrees": [104.4, 106.3, 109.4], "iao_charge": -0.83, "iao_charge_in_the_clean_stack": -0.81}], "new_bonds_angstrom": {"In13–O174": 2.21, "O66–Al251": 1.83, "O69–Al251": 1.97, "O70–Al251": 2.06, "O85–Al251": 1.84, "O86–Al251": 1.83}, "broken_bonds_angstrom": {"In13–O90": 2.92}, "largest_move_of_a_host_atom_angstrom": {"within 5 Å": 0.31, "beyond": 0.56}, "included_correction_for_periodic_images_eV": 0.0}], "passivated_in_HSE06": [{"charge": "+2", "net_spin_moment_mu_B": 1, "atoms": [{"atom": "Al251", "bonds_angstrom": {"F252": 1.813, "O66": 1.846, "O86": 1.862, "O69": 1.872, "O85": 1.903}, "iao_charge": 1.28}, {"atom": "F252", "bonds_angstrom": {"Al251": 1.813, "In48": 2.197}, "bond_angles_degrees": [110.3], "iao_charge": -0.5}, {"atom": "O64", "bonds_angstrom": {"O57": 1.294, "In15": 2.397}, "bond_angles_degrees": [123.0], "iao_charge": -0.17, "iao_charge_in_the_clean_stack": -0.84}, {"atom": "O57", "bonds_angstrom": {"O64": 1.294, "In8": 2.165}, "bond_angles_degrees": [123.7], "iao_charge": -0.2, "iao_charge_in_the_clean_stack": -0.85}, {"atom": "In1", "bonds_angstrom": {"O70": 2.089, "O90": 2.145, "O91": 2.158, "O225": 2.265, "O115": 2.307}, "iao_charge": 1.23, "iao_charge_in_the_clean_stack": 1.2}, {"atom": "In11", "bonds_angstrom": {"O223": 2.096, "O239": 2.131, "O79": 2.14, "O233": 2.179, "O121": 2.238}, "iao_charge": 1.22, "iao_charge_in_the_clean_stack": 1.2}, {"atom": "O128", "bonds_angstrom": {"In51": 2.105, "In30": 2.133, "In5": 2.193}, "bond_angles_degrees": [94.8, 118.3, 133.7], "iao_charge": -0.82, "iao_charge_in_the_clean_stack": -0.82}, {"atom": "In12", "bonds_angstrom": {"O111": 2.085, "O107": 2.096, "O130": 2.139, "O61": 2.241, "O87": 2.255}, "iao_charge": 1.24, "iao_charge_in_the_clean_stack": 1.23}], "new_bonds_angstrom": {"In2–O216": 2.42, "In11–O79": 2.14, "In13–O174": 2.21, "In14–O211": 2.38, "In27–O71": 2.08, "In28–O248": 2.37, "In35–O213": 2.28, "In46–O220": 2.21, "In48–O66": 2.43, "In48–O122": 2.27, "In48–F252": 2.2, "O57–O64": 1.29, "O66–Al251": 1.85, "O69–Al251": 1.87, "O85–Al251": 1.9, "O86–Al251": 1.86, "Al251–F252": 1.81}, "broken_bonds_angstrom": {"In1–O57": 2.69, "In11–O128": 2.55, "In12–O220": 2.67, "In13–O90": 2.8, "In27–O213": 3.1, "In28–O67": 3.45, "In36–O209": 2.7, "In37–O71": 3.37, "In46–O57": 2.95, "In46–O64": 2.51, "In48–O64": 3.27, "In48–O79": 3.68}, "largest_move_of_a_host_atom_angstrom": {"within 5 Å": 1.59, "beyond": 0.99}, "hirshfeld_spins": {"O64": 0.5, "O57": 0.45}, "hyperfine_couplings_MHz": [{"atom": "O64", "isotope": "O-17", "isotropic": -50.1, "principal_values": [-235.6, 40.1, 45.3]}, {"atom": "O57", "isotope": "O-17", "isotropic": -49.3, "principal_values": [-218.0, 32.5, 37.5]}, {"atom": "In8", "isotope": "In-115", "isotropic": -66.2, "principal_values": [-69.2, -65.7, -63.8]}, {"atom": "F252", "isotope": "F-19", "isotropic": 25.5, "principal_values": [15.2, 15.6, 45.6]}], "included_correction_for_periodic_images_eV": 0.06, "near_atoms_angstrom": {"Al251": [0.35, -0.74, -0.32], "F252": [-0.53, 0.75, 0.22], "O66": [1.47, 0.47, -1.16], "O85": [-0.83, -1.85, 0.67], "O69": [-0.34, -1.51, -1.88], "O70": [1.52, 0.22, 1.91], "O86": [1.74, -1.94, -0.03], "In48": [0.16, 2.5, -0.92], "O79": [-3.01, 0.73, -0.29], "O122": [-0.53, 1.59, -2.88], "O115": [-1.76, 0.03, 2.88], "In8": [-2.67, 1.48, 1.55], "In49": [-2.07, -2.59, -0.95], "O97": [1.48, 3.08, 0.62], "O57": [-0.97, 2.75, 1.98], "In1": [0.3, 0.89, 3.47], "In52": [3.15, -0.97, -1.5], "In30": [2.59, -1.59, 1.99], "In34": [0.35, -3.65, 0.93], "O233": [4.09, 0.53, -0.23], "O121": [-3.69, -2.1, 0.36], "O64": [-0.95, 4.02, 1.76], "In11": [-4.89, -0.24, 0.0], "O225": [1.47, 2.79, 3.82], "O128": [4.57, -1.85, 1.25], "O239": [-4.69, 0.59, 1.96], "O90": [1.0, -0.23, 5.16], "O223": [-4.94, 0.5, -1.96], "O91": [-0.87, 1.76, 5.06], "O61": [-4.36, -2.86, 3.11], "In15": [-2.93, 5.33, 1.49], "In5": [-5.46, -1.07, 3.06], "In51": [-5.46, -3.39, 0.19], "O87": [-3.22, 5.48, 3.57], "O111": [-5.15, -5.07, 1.41], "O130": [-5.45, 4.12, 4.08], "In12": [-5.37, -4.83, 3.47], "O107": [-5.35, -4.17, 5.46]}}, {"charge": "+1", "net_spin_moment_mu_B": 0, "atoms": [{"atom": "Al251", "bonds_angstrom": {"F252": 1.771, "O66": 1.828, "O86": 1.855, "O69": 1.885, "O85": 1.909}, "iao_charge": 1.27}, {"atom": "F252", "bonds_angstrom": {"Al251": 1.771, "In48": 2.176}, "bond_angles_degrees": [118.8], "iao_charge": -0.5}, {"atom": "In1", "bonds_angstrom": {"O70": 2.099, "O90": 2.149, "O91": 2.197, "O225": 2.198, "O115": 2.252}, "iao_charge": 1.24, "iao_charge_in_the_clean_stack": 1.2}, {"atom": "O57", "bonds_angstrom": {"O64": 1.432, "In8": 2.086, "In48": 2.217}, "bond_angles_degrees": [108.2, 113.0, 122.6], "iao_charge": -0.43, "iao_charge_in_the_clean_stack": -0.85}, {"atom": "In11", "bonds_angstrom": {"O223": 2.111, "O239": 2.125, "O79": 2.126, "O233": 2.141, "O121": 2.2}, "iao_charge": 1.22, "iao_charge_in_the_clean_stack": 1.2}, {"atom": "O128", "bonds_angstrom": {"In51": 2.111, "In30": 2.127, "In5": 2.181}, "bond_angles_degrees": [95.1, 118.3, 134.2], "iao_charge": -0.83, "iao_charge_in_the_clean_stack": -0.82}, {"atom": "In12", "bonds_angstrom": {"O111": 2.05, "O107": 2.094, "O130": 2.159, "O87": 2.197, "O61": 2.249}, "iao_charge": 1.24, "iao_charge_in_the_clean_stack": 1.23}, {"atom": "O220", "bonds_angstrom": {"In21": 2.087, "In3": 2.091, "In46": 2.27}, "bond_angles_degrees": [93.8, 95.3, 121.5], "iao_charge": -0.83, "iao_charge_in_the_clean_stack": -0.84}], "new_bonds_angstrom": {"In2–O216": 2.26, "In11–O79": 2.13, "In13–O174": 2.21, "In14–O211": 2.45, "In27–O71": 2.11, "In35–O101": 2.41, "In35–O213": 2.28, "In46–O220": 2.27, "In48–O57": 2.22, "In48–O122": 2.25, "In48–F252": 2.18, "O57–O64": 1.43, "O66–Al251": 1.83, "O69–Al251": 1.88, "O85–Al251": 1.91, "O86–Al251": 1.86, "Hf138–O215": 2.61, "Al251–F252": 1.77}, "broken_bonds_angstrom": {"In1–O57": 3.13, "In11–O128": 2.65, "In12–O220": 2.87, "In13–O90": 2.8, "In27–O213": 3.03, "In35–O216": 2.65, "In37–O71": 3.38, "In46–O57": 2.85, "In48–O64": 2.99, "In48–O79": 3.42}, "largest_move_of_a_host_atom_angstrom": {"within 5 Å": 1.56, "beyond": 0.8}, "localised_orbitals": [{"eV": 0.1, "spin": "both", "filling": 1.0, "share_on_the_near_atoms": 0.38, "largest_shares": {"O64": 0.43, "O57": 0.31}}], "included_correction_for_periodic_images_eV": -0.03}, {"charge": "0", "net_spin_moment_mu_B": 1, "atoms": [{"atom": "Al251", "bonds_angstrom": {"F252": 1.803, "O66": 1.829, "O86": 1.885, "O85": 1.902, "O69": 1.968}, "iao_charge": 1.26}, {"atom": "F252", "bonds_angstrom": {"Al251": 1.803, "In48": 2.177}, "bond_angles_degrees": [125.2], "iao_charge": -0.49}, {"atom": "O64", "bonds_angstrom": {"In46": 2.242, "In15": 2.249, "In48": 2.299}, "bond_angles_degrees": [92.9, 120.3, 146.9], "iao_charge": -0.55, "iao_charge_in_the_clean_stack": -0.84}, {"atom": "O57", "bonds_angstrom": {"In8": 2.058, "In1": 2.152, "In46": 2.175}, "bond_angles_degrees": [103.1, 105.8, 147.9], "iao_charge": -0.74, "iao_charge_in_the_clean_stack": -0.85}, {"atom": "In11", "bonds_angstrom": {"O239": 2.085, "O223": 2.103, "O79": 2.125, "O233": 2.147, "O121": 2.187}, "iao_charge": 1.22, "iao_charge_in_the_clean_stack": 1.2}, {"atom": "O128", "bonds_angstrom": {"In51": 2.103, "In30": 2.112, "In5": 2.182}, "bond_angles_degrees": [94.9, 117.0, 136.9], "iao_charge": -0.84, "iao_charge_in_the_clean_stack": -0.82}, {"atom": "In13", "bonds_angstrom": {"O60": 2.059, "O84": 2.066, "O185": 2.072, "O56": 2.097, "O174": 2.217}, "iao_charge": 1.18, "iao_charge_in_the_clean_stack": 1.19}, {"atom": "O90", "bonds_angstrom": {"In38": 2.107, "In1": 2.169, "Hf146": 2.204}, "bond_angles_degrees": [105.8, 106.3, 108.8], "iao_charge": -0.83, "iao_charge_in_the_clean_stack": -0.81}], "new_bonds_angstrom": {"In2–O216": 2.27, "In11–O79": 2.12, "In13–O174": 2.22, "In27–O71": 2.13, "In35–O101": 2.38, "In35–O213": 2.27, "In48–O122": 2.26, "In48–F252": 2.18, "O66–Al251": 1.83, "O69–Al251": 1.97, "O85–Al251": 1.9, "O86–Al251": 1.89, "Hf138–O215": 2.68, "Al251–F252": 1.8}, "broken_bonds_angstrom": {"In11–O128": 2.78, "In13–O90": 2.87, "In27–O213": 3.01, "In35–O216": 2.71, "In37–O71": 3.4, "In48–O79": 3.31}, "largest_move_of_a_host_atom_angstrom": {"within 5 Å": 1.5, "beyond": 0.78}, "hirshfeld_spins": {"O64": 0.66, "O57": 0.28}, "hyperfine_couplings_MHz": [{"atom": "O64", "isotope": "O-17", "isotropic": -60.7, "principal_values": [-275.8, 45.5, 48.1]}, {"atom": "O57", "isotope": "O-17", "isotropic": -69.8, "principal_values": [-167.6, -21.6, -20.2]}, {"atom": "In1", "isotope": "In-115", "isotropic": -5.3, "principal_values": [-18.6, -18.0, 20.7]}, {"atom": "F252", "isotope": "F-19", "isotropic": -12.4, "principal_values": [-13.5, -12.6, -11.2]}], "included_correction_for_periodic_images_eV": 0.0}, {"charge": "−1", "net_spin_moment_mu_B": 0, "atoms": [{"atom": "Al251", "bonds_angstrom": {"F252": 1.819, "O66": 1.837, "O85": 1.903, "O86": 1.909, "O69": 2.063, "O70": 2.074}, "iao_charge": 1.24}, {"atom": "F252", "bonds_angstrom": {"Al251": 1.819, "In48": 2.202}, "bond_angles_degrees": [125.7], "iao_charge": -0.5}, {"atom": "In8", "bonds_angstrom": {"O79": 2.067, "O57": 2.08, "O112": 2.232, "O64": 2.273, "O96": 2.346}, "iao_charge": 1.24, "iao_charge_in_the_clean_stack": 1.21}, {"atom": "O115", "bonds_angstrom": {"In7": 2.115, "In18": 2.163, "In1": 2.182}, "bond_angles_degrees": [98.0, 115.1, 133.0], "iao_charge": -0.82, "iao_charge_in_the_clean_stack": -0.81}, {"atom": "O239", "bonds_angstrom": {"In11": 2.036, "In5": 2.083, "In44": 2.114}, "bond_angles_degrees": [108.0, 115.9, 122.6], "iao_charge": -0.84, "iao_charge_in_the_clean_stack": -0.82}, {"atom": "In11", "bonds_angstrom": {"O239": 2.036, "O223": 2.098, "O79": 2.117, "O121": 2.193, "O233": 2.195}, "iao_charge": 1.22, "iao_charge_in_the_clean_stack": 1.2}, {"atom": "O128", "bonds_angstrom": {"In30": 2.068, "In51": 2.092, "In5": 2.196}, "bond_angles_degrees": [93.0, 120.4, 138.9], "iao_charge": -0.84, "iao_charge_in_the_clean_stack": -0.82}, {"atom": "In24", "bonds_angstrom": {"O202": 2.059, "O107": 2.07, "O84": 2.158, "O68": 2.24, "O61": 2.349}, "iao_charge": 1.22, "iao_charge_in_the_clean_stack": 1.22}], "new_bonds_angstrom": {"In2–O216": 2.31, "In8–O64": 2.27, "In11–O79": 2.12, "In13–O174": 2.33, "In27–O71": 2.13, "In35–O101": 2.39, "In35–O213": 2.28, "In38–O225": 2.44, "In48–O122": 2.2, "In48–F252": 2.2, "O66–Al251": 1.84, "O69–Al251": 2.06, "O70–Al251": 2.07, "O85–Al251": 1.9, "O86–Al251": 1.91, "Hf138–O215": 2.63, "Al251–F252": 1.82}, "broken_bonds_angstrom": {"In8–O115": 2.71, "In8–O239": 2.98, "In11–O128": 2.95, "In24–O174": 2.8, "In27–O213": 3.0, "In35–O216": 2.67, "In37–O71": 3.37, "In46–O225": 3.18, "In48–O79": 3.25, "O129–Hf147": 3.1}, "largest_move_of_a_host_atom_angstrom": {"within 5 Å": 1.48, "beyond": 0.79}, "included_correction_for_periodic_images_eV": 0.03}], "higher_forms_with_the_passivant": {"charge +1": {"HSE06": [{"eV_higher": 0.06, "net_spin_moment_mu_B": 0, "new_bonds_angstrom": {"In2–O216": 2.25, "In11–O79": 2.13, "In13–O174": 2.22, "In14–O211": 2.48, "In27–O71": 2.11, "In35–O101": 2.39, "In35–O213": 2.27, "In46–O220": 2.19, "In48–O122": 2.29, "In48–F252": 2.18, "O57–O64": 1.46, "O66–Al251": 1.83, "O69–Al251": 2.03, "O70–Al251": 2.17, "O85–Al251": 1.9, "O86–Al251": 1.9, "Hf138–O215": 2.63, "Al251–F252": 1.83}, "broken_bonds_angstrom": {"In1–O57": 2.67, "In11–O128": 2.71, "In12–O220": 3.01, "In13–O90": 2.77, "In15–O111": 2.7, "In27–O213": 3.02, "In35–O216": 2.69, "In37–O71": 3.42, "In39–O97": 2.62, "In46–O57": 2.74, "In46–O64": 2.5, "In48–O79": 3.46}}], "r²SCAN": [{"eV_higher": 0.23, "net_spin_moment_mu_B": 0, "new_bonds_angstrom": {"In8–F252": 2.37, "In11–O79": 2.14, "In13–O174": 2.29, "In14–O211": 2.46, "In16–O74": 2.37, "In22–O75": 2.23, "In22–O240": 2.47, "In27–O71": 2.15, "In28–O92": 2.38, "In35–O213": 2.29, "In41–O86": 2.47, "In46–O220": 2.27, "In48–O122": 2.15, "O57–O64": 1.5, "O66–Al251": 1.83, "O69–Al251": 1.88, "O85–Al251": 1.93, "O122–Al251": 1.89, "Hf138–O215": 2.68, "Hf139–O250": 2.7, "Al251–F252": 1.85}, "broken_bonds_angstrom": {"In1–O57": 3.24, "In11–O128": 2.72, "In12–O220": 2.89, "In13–O90": 2.57, "In19–O209": 2.67, "In20–O117": 2.8, "In22–O122": 3.13, "In27–O213": 3.46, "In28–O122": 3.77, "In33–O184": 2.77, "In37–O71": 3.56, "In46–O64": 2.86, "In48–O79": 3.52}}, {"eV_higher": 0.45, "net_spin_moment_mu_B": 0, "new_bonds_angstrom": {"In2–O216": 2.38, "In8–F252": 2.27, "In13–O174": 2.31, "In16–O74": 2.47, "In48–O122": 2.19, "In51–O61": 2.27, "O66–Al251": 1.9, "O69–Al251": 1.96, "O70–Al251": 2.07, "O79–O96": 1.49, "O85–Al251": 1.93, "O86–Al251": 1.92, "Al251–F252": 1.85}, "broken_bonds_angstrom": {"In8–O96": 2.8, "In13–O90": 2.73, "In19–O209": 2.89, "In24–O61": 3.09, "In28–O122": 3.0, "In39–O109": 2.89, "In48–O79": 2.62, "In51–O83": 2.79}}, {"eV_higher": 0.51, "net_spin_moment_mu_B": 0, "new_bonds_angstrom": {"In2–O216": 2.39, "In13–O174": 2.32, "In48–O122": 2.33, "In48–F252": 2.32, "O57–O64": 1.51, "O66–Al251": 1.85, "O69–Al251": 1.85, "O85–Al251": 1.93, "O86–Al251": 1.85, "Hf138–O215": 2.6, "Al251–F252": 1.75}, "broken_bonds_angstrom": {"In1–O57": 2.86, "In13–O90": 2.57, "In33–O184": 2.85}}, {"eV_higher": 0.87, "net_spin_moment_mu_B": 0, "new_bonds_angstrom": {"In2–O216": 2.26, "In48–F252": 2.22, "O66–Al251": 1.9, "O69–Al251": 2.01, "O70–Al251": 2.04, "O79–O223": 1.51, "O85–Al251": 1.92, "O86–Al251": 1.91, "Al251–F252": 1.85}, "broken_bonds_angstrom": {"In48–O79": 3.59}}, {"eV_higher": 0.97, "net_spin_moment_mu_B": 0, "new_bonds_angstrom": {"In1–F252": 2.11, "In8–F252": 2.22, "In13–O174": 2.25, "In29–O107": 2.33, "O57–O112": 1.48, "O66–Al251": 1.82, "O69–Al251": 1.96, "O70–Al251": 2.04, "O85–Al251": 1.84, "O86–Al251": 1.85}, "broken_bonds_angstrom": {"In1–O57": 3.37, "In7–O61": 3.35, "In8–O112": 2.8, "In13–O90": 2.59, "In33–O184": 2.91, "In46–O57": 3.43}}]}, "charge 0": {"r²SCAN": [{"eV_higher": 0.28, "net_spin_moment_mu_B": 1, "new_bonds_angstrom": {"In2–O216": 2.36, "In48–O122": 2.34, "In48–F252": 2.35, "O66–Al251": 1.88, "O69–Al251": 2.03, "O70–Al251": 2.1, "O85–Al251": 1.92, "O86–Al251": 1.9, "Al251–F252": 1.78}, "broken_bonds_angstrom": {"In8–O96": 2.71}}, {"eV_higher": 0.32, "net_spin_moment_mu_B": 1, "new_bonds_angstrom": {"In48–O122": 2.37, "In48–F252": 2.33, "O66–Al251": 1.84, "O69–Al251": 1.85, "O85–Al251": 1.92, "O86–Al251": 1.84, "Hf138–O215": 2.66, "Al251–F252": 1.74}}]}, "charge −1": {"HSE06": [{"eV_higher": 0.14, "net_spin_moment_mu_B": 0, "new_bonds_angstrom": {"In2–O216": 2.31, "In11–O79": 2.12, "In13–O174": 2.22, "In27–O71": 2.15, "In35–O101": 2.41, "In35–O213": 2.28, "In48–O122": 2.35, "In48–F252": 2.22, "O66–Al251": 1.83, "O69–Al251": 2.06, "O70–Al251": 2.13, "O85–Al251": 1.9, "O86–Al251": 1.91, "Hf138–O215": 2.74, "Al251–F252": 1.81}, "broken_bonds_angstrom": {"In11–O128": 2.75, "In13–O90": 2.9, "In27–O213": 3.04, "In35–O216": 2.65, "In37–O71": 3.42, "In48–O79": 3.33}}], "r²SCAN": [{"eV_higher": 0.11, "net_spin_moment_mu_B": 0, "new_bonds_angstrom": {"In2–O216": 2.33, "In11–O79": 2.13, "In14–O211": 2.49, "In27–O71": 2.16, "In35–O213": 2.3, "In48–O122": 2.37, "In48–F252": 2.21, "O66–Al251": 1.83, "O69–Al251": 2.07, "O70–Al251": 2.08, "O85–Al251": 1.89, "O86–Al251": 1.92, "Hf138–O215": 2.62, "Al251–F252": 1.82}, "broken_bonds_angstrom": {"In11–O128": 2.75, "In27–O213": 3.05, "In35–O216": 2.53, "In37–O71": 3.44, "In48–O79": 3.38}}, {"eV_higher": 0.29, "net_spin_moment_mu_B": 0, "new_bonds_angstrom": {"In38–O70": 2.46, "O66–Al251": 1.85, "O69–Al251": 1.88, "O85–Al251": 1.9, "O86–Al251": 1.85, "Al251–F252": 1.75}}, {"eV_higher": 0.34, "net_spin_moment_mu_B": 0, "new_bonds_angstrom": {"O66–Al251": 1.85, "O69–Al251": 1.86, "O85–Al251": 1.92, "O86–Al251": 1.85, "Al251–F252": 1.73}}, {"eV_higher": 0.41, "net_spin_moment_mu_B": 0, "new_bonds_angstrom": {"In2–O216": 2.27, "In13–O174": 2.23, "In14–O211": 2.38, "In27–O71": 2.18, "In35–O213": 2.28, "In48–O122": 2.33, "In48–F252": 2.25, "In49–O127": 2.28, "O66–Al251": 1.82, "O69–Al251": 1.86, "O85–Al251": 1.9, "O86–Al251": 1.87, "Hf138–O215": 2.52, "Al251–F252": 1.75}, "broken_bonds_angstrom": {"In8–O96": 2.73, "In13–O90": 2.86, "In23–O127": 2.84, "In24–O174": 2.78, "In27–O213": 3.2, "In33–O184": 2.87, "In37–O71": 3.43, "In39–O109": 3.07, "In48–O125": 2.98, "O129–Hf147": 2.89}}]}}, "run_times": ["r²SCAN relaxation in our DFT code, 43 runs (250 to 251 atoms): 114 to 1,643 s each on 16 vCPUs (AMD EPYC, Intel Xeon).", "search of the defect's forms with the learned potential PET-MAD, 6 runs (250 to 251 atoms): 155 to 754 s each on 16 vCPUs (AMD EPYC, Intel Xeon).", "r²SCAN single point with a search for lower states in our DFT code, 5 runs (250 to 251 atoms): 163 to 282 s each on 32 vCPUs (AMD EPYC).", "r²SCAN rough single points on the proposed forms in our DFT code, 15 runs (250 to 251 atoms): 122 to 1,070 s each on 16 vCPUs (AMD EPYC, Intel Xeon).", "relaxations with a learned potential, and not DFT, 14 runs (250 to 251 atoms): 7 to 23 s each on one shared H100.", "HSE06 relaxation in our DFT code, 4 runs (250 to 251 atoms): 23 to 29 s each on one H200.", "HSE06 single point with a search for lower states in our DFT code, 3 runs (250 to 251 atoms): 55 to 59 s each on one H200.", "HSE06 relaxation in our DFT code, 5 runs (250 to 251 atoms): 406 to 823 s each on 32 vCPUs (AMD EPYC, Intel Xeon).", "HSE06 relaxation in our DFT code, 9 runs (250 to 251 atoms): 27 to 153 s each on one H100.", "HSE06 single point with a search for lower states in our DFT code, 6 runs (250 to 251 atoms): 61 to 66 s each on one H100.", "HISS single point with a search for lower states in our DFT code, 5 runs (250 to 251 atoms): 79 to 101 s each on one H100.", "HISS single point with a search for lower states in our DFT code (250 atoms): 83 s on one H200.", "TASK single point with a search for lower states in our DFT code, 5 runs (250 to 251 atoms): 18 to 25 s each on one H100.", "TASK single point with a search for lower states in our DFT code (250 atoms): 154 s on 32 vCPUs (AMD EPYC).", "r²SCAN relaxation in our DFT code, 15 runs (250 to 251 atoms): 15 to 45 s each on one H100.", "r²SCAN single point with a search for lower states in our DFT code, 3 runs (251 atoms): 17 to 20 s each on one H100."]}